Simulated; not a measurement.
{"formula": "LuB2", "space_group": "P6/mmm", "property": "relaxed structure and ground state", "method": {"name": "AM05", "program": "VASP 6.6.1", "in_general": "The crystal is relaxed with density functional theory in VASP, a plane-wave PAW code, using AM05, a GGA functional, with spin. DFT starts from a learned potential's guess (PET-MAD or PET-OMat) where that lies near the starting structure, and from the starting structure too where the guess goes far. A few collinear magnetic orders are tried wherever a moment survives, and the relaxation keeps the starting symmetry unless such an order lowers it. All this is at 0 K, for perfectly ordered crystals, without zero-point energy, spin–orbit coupling, a Hubbard U or long-range dispersion forces. VASP gives the energies, forces and stresses, and our own optimiser moves the atoms and the cell, with the stress corrected for the finite cutoff."}, "values": {"volume_Å3_per_atom": 10.88, "density_g_per_cm3": 10.0, "formation_energy_eV_per_atom": -0.735, "band_gap_eV": 0.0, "magnetic_order": "none"}, "structure": {"cell": {"a": 3.212, "c": 3.655}, "sites": [["Lu", "1a", 0, 0, 0], ["B", "2d", "1/3", "2/3", 0.5]], "relaxed_in": "AM05", "starting_structure": "a measured one from the Crystallography Open Database", "before_relaxation": {"space_group": "P6/mmm", "cell": {"a": 3.244, "c": 3.706}, "sites": [["Lu", "1a", 0, 0, 0], ["B", "2d", "1/3", "2/3", 0.5]]}}, "measured": ["Measured at an unlisted temperature: a = 3.244 Å and c = 3.706 Å (High Temperatures-High Pressures 22, 453, 1990; COD 1510749). The relaxed volume is 3.3% smaller."], "notes_on_the_results": {"notes": ["Relaxed LuB₂: space group P6/mmm, 3 atoms in the primitive cell, 10.88 Å³ per atom, 10.00 g/cm³", "Neighbours: Lu has 12 B at 2.60 Å and 6 Lu at 3.21 Å. B has 3 B at 1.85 Å and 6 Lu at 2.60 Å.", "Formation energy: −0.735 eV per atom, from hcp Lu (space group P6_3/mmc) and α-rhombohedral B (space group R-3m).", "Magnetism: no moments. No lower state came from starting with parallel spins.", "Band gap (AM05): none, so it is a metal. The density of states at the Fermi level, averaged over about 0.1 eV, is 0.30 per eV per atom."]}, "run_times": {"this_calculation": ["VASP, AM05 single point, 3 runs (3 atoms, light settings): from 10 s (180 k-points, spin-polarised) to 18 s (900 k-points, spin-polarised) on 16 vCPUs, summing to 40 s.", "The learned potential PET-OMat, finite-difference Hessian to precondition DFT's relaxation, 2 runs (3 atoms): 9 to 11 s each on 4 vCPUs (AMD EPYC).", "VASP, AM05 relaxation, 2 runs (3 atoms, 3 steps): 31 s (648 k-points) and 57 s (4,335 k-points) on 16 vCPUs (AMD EPYC).", "VASP, AM05 single point with band energies (3 atoms, 1,584 k-points, bands at 258 k-points): 24 s on 16 vCPUs (AMD EPYC).", "Together these used 42 vCPU-minutes."]}}